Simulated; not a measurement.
{"formula": "LiBrF4", "space_group": "I-4", "property": "effective masses", "method": {"name": "r²SCAN without spin–orbit coupling or phonons, as the bare bands' conductivity masses, averaged over each edge's carriers at 300 K", "program": "The DFT code and BoltzTraP2 26.3.1", "known_error": "We have no test on bands as narrow as its holes', whose masses depend strongly on the functional, and whose real carriers often hop as small polarons, while in our tests the electrons' masses of 12 semiconductors were 8% off HSE06's."}, "notes": ["A carrier's mass is the harmonic mean over directions.", "The distance to the next band is the least at one k-point, among the states within 0.1 eV of the edge.", "Coordinates of k are in the reciprocal axes of the conventional cell.", "The remaining notes are on the crystal's structure and ground state.", "The gap of a halide in r²SCAN is typically 25 to 35% too narrow, by our tests."], "caution": "The crystal's structure or ground state is in some doubt; see the notes after the results.", "structure": {"cell": {"a": 6.43, "c": 4.38}, "sites": [["Li", "2a", 0, 0, 0], ["Br", "2c", 0, 0.5, 0.25], ["F", "8g", 0.0919, 0.2174, 0.2493]], "relaxed_in": "r²SCAN", "starting_structure": "a calculated one from the Alexandria database"}, "values": {"electron_mass_mₑ": 2.7, "electron_masses_by_direction_mₑ": {"in the ab plane": 2.2, "along c": 4.3}, "electron_density_of_states_mass_mₑ": 4.2, "effective_density_of_conduction_states_at_300_K_per_cm3": 2.2e+20, "conduction_bottom_at": "zone-boundary point k = (0.5, 0.5, 0)", "distance_to_the_next_conduction_band_eV": 0.36, "hole_mass_mₑ": 5.4, "hole_masses_by_direction_mₑ": {"in the ab plane": 9.2, "along c": 3.0}, "hole_density_of_states_mass_mₑ": 5.5, "effective_density_of_valence_states_at_300_K_per_cm3": 3.2e+20, "valence_top_at": "Γ", "distance_to_the_next_valence_band_eV": 1.48}, "ground_state": {"method": "r²SCAN", "program": "dft", "energy_above_hull_meV_per_atom": 29, "magnetic_order": "none"}, "notes_on_the_results": {"notes": ["The remaining notes are on the crystal's structure and ground state.", "The crystal lies 29 meV per atom above another structure of this formula, one built by analogy with a form of LiAgF₄, in space group C2/c."]}, "run_times": {"this_property": ["r²SCAN single point with band energies, 4 runs (6 atoms, 96 k-points): from 9 s (bands at 94 k-points) to 15 s (bands at 320 k-points) on 4 vCPUs (Intel Xeon), summing to 51 s.", "BoltzTraP2, band interpolation and Boltzmann transport (6 atoms, 3 bands, 331 irreducible k-points): 4 s on 4 vCPUs (Intel Xeon).", "Together these used 3.7 vCPU-minutes."]}}